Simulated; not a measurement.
{"formula": "LaSnF7", "space_group": "P2_1/c", "property": "lattice thermal conductivity", "of": {"temperature_K": 300}, "method": {"name": "the phonons' Boltzmann equation with three-phonon, four-phonon and isotope scattering, and wave-like tunnelling between branches, on forces from r²SCAN", "program": "The DFT code, phono3py 4.13 and FourPhonon 1.3, with our own scripts for the force constants", "known_error": "In our test of r²SCAN near 300 K on 44 crystals that are bonded in three dimensions, it lay typically 13% above single crystals' measured values and 50% above polycrystals', and one in ten was off by a factor of 2."}, "notes": ["The crystal is taken as perfectly ordered, and any mixing of its elements on one kind of site, as in a solid solution, would usually lower the conductivity, and greatly if their masses differ widely.", "The conductivity is a mean over directions, for the perfect lattice as it is at 0 K, whether or not that survives to this temperature.", "The force constants were fitted to the forces in 70 randomly displaced supercells, with Born charges found by perturbation theory with r²SCAN.", "The strongest bonds set the cubic forces' share, which says little of a loosely held atom.", "The carriers' medians are weighted by the heat that each mode carries, and that of the free path needn't be the product of the other two. These medians follow whichever modes still carry the heat, so more scattering can raise them.", "Branches are counted from the lowest at each wavevector.", "The phonons' mesh has 135 wavevectors, and a listed mode's share of the heat is that of all its equivalent wavevectors together. The modes nearest Γ also stand for the longer waves that the mesh misses, so their shares, and those of the lowest frequencies, depend on the mesh. The four-phonon rates are sampled at random, so the lifetime and share of a mode that is scattered mostly that way can be far off.", "Tunnelling between branches is in the conductivity, and is left out of the shares of the heat and of the medians.", "The grains' walls are taken to scatter every phonon. The values by axis within one grain have the bulk crystal's tunnelling.", "An element's sites are numbered in the order in which the structure lists them.", "Wavevectors q are in the reciprocal axes of the conventional cell.", "The values leave out spin–orbit coupling.", "The remaining notes are on the crystal's structure and ground state.", "The gap of a halide in r²SCAN is typically 25 to 35% too narrow, by our tests."], "structure": {"cell": {"a": 9.32, "b": 5.746, "c": 12.536, "beta": 118.23}, "sites": [["La", "4e", 0.1889, 0.2409, 0.2645], ["Sn", "4e", 0.2734, 0.7446, 0.0424], ["F", "4e", 0.0342, 0.7387, 0.9484], ["F", "4e", 0.037, 0.6008, 0.7313], ["F", "4e", 0.2592, 0.5523, 0.1678], ["F", "4e", 0.2697, 0.0219, 0.1335], ["F", "4e", 0.2833, 0.0414, 0.4585], ["F", "4e", 0.2878, 0.5571, 0.4196], ["F", "4e", 0.4876, 0.2344, 0.363]], "relaxed_in": "r²SCAN", "starting_structure": "a calculated one from the Materials Project"}, "values": {"conductivity_W_per_m_K": 1.7, "conductivity_by_axis_W_per_m_K": {"a": 1.6, "b": 1.8, "c": 1.8}, "isotopically_pure_conductivity_W_per_m_K": 1.7, "conductivity_in_100_nm_grains_W_per_m_K": 1.4, "conductivity_by_axis_within_one_100_nm_grain_W_per_m_K": {"a": 1.3, "b": 1.5, "c": 1.5}, "frequency_below_which_heat_is_carried_in_100_nm_grains_cm-1": {"50%": 39, "90%": 232}, "percent_of_heat_by_the_lowest_three_branches_in_100_nm_grains": 74, "lattice_thermal_diffusivity_mm2_per_s": 0.79, "isochoric_heat_capacity_MJ_per_m3_K": 2.16, "heat_carriers": {"median_free_path_nm": 18, "median_speed_km_per_s": 2.6, "median_lifetime_ps": 7.5, "percent_of_heat_capacity_that_carries_half_the_heat": 0.58}, "frequency_below_which_heat_is_carried_cm-1": {"50%": 35, "90%": 148}, "percent_of_heat_by_frequency_cm-1": {"0 to 50": 75, "50 to 100": 13, "100 to 150": 3, "150 to 200": 1, "200 to 250": 1, "250 to 300": 1, "300 to 350": 0, "350 to 400": 1, "over 400": 4}, "percent_of_heat_by_branch": {"1": 38, "2": 26, "3": 15, "4": 2, "5": 1, "6": 0, "7 to 108": 18}, "modes_that_carry_the_most_heat": [{"branch": 1, "at": "q = (1/5, 1/9, −1/3)", "equivalent_wavevectors": 4, "frequency_cm-1": 20, "speed_km_per_s": 3.4, "lifetime_ps": 21, "percent_of_heat": 6.7}, {"branch": 1, "at": "q = (0, 1/9, 1/3)", "equivalent_wavevectors": 4, "frequency_cm-1": 21, "speed_km_per_s": 2.6, "lifetime_ps": 18, "percent_of_heat": 3.5}, {"branch": 2, "at": "q = (0, 1/9, 1/3)", "equivalent_wavevectors": 4, "frequency_cm-1": 35, "speed_km_per_s": 3.6, "lifetime_ps": 9.2, "percent_of_heat": 3.3}, {"branch": 1, "at": "q = (0, 1/9, 0)", "equivalent_wavevectors": 2, "frequency_cm-1": 13, "speed_km_per_s": 2.1, "lifetime_ps": 64, "percent_of_heat": 3.2}, {"branch": 2, "at": "q = (1/5, 1/9, 0)", "equivalent_wavevectors": 4, "frequency_cm-1": 29, "speed_km_per_s": 3.4, "lifetime_ps": 11, "percent_of_heat": 3.1}, {"branch": 1, "at": "q = (1/5, 0, −1/3)", "equivalent_wavevectors": 2, "frequency_cm-1": 21, "speed_km_per_s": 2.8, "lifetime_ps": 21, "percent_of_heat": 3.0}, {"branch": 2, "at": "q = (1/5, 1/9, −1/3)", "equivalent_wavevectors": 4, "frequency_cm-1": 25, "speed_km_per_s": 2.6, "lifetime_ps": 16, "percent_of_heat": 3.0}, {"branch": 1, "at": "q = (1/5, 1/9, 0)", "equivalent_wavevectors": 4, "frequency_cm-1": 23, "speed_km_per_s": 2.8, "lifetime_ps": 15, "percent_of_heat": 2.9}], "heat_capacity_weighted_anharmonic_linewidth_percent_of_frequency": 4.0, "cubic_forces_at_classical_thermal_displacements_percent_of_harmonic": 19, "four_phonon_percent_of_heat_carrying_phonons_scattering": 16, "tunnelling_percent_of_conductivity": 25}, "ground_state": {"method": "r²SCAN", "program": "dft", "energy_above_hull_meV_per_atom": 0, "magnetic_order": "none"}, "notes_on_the_results": {"notes": ["The conductivity would be 16% higher without four-phonon scattering, and unchanged in the relaxation-time approximation.", "Our own correction for the longest sound waves, which phono3py's mesh samples poorly, gives 14% of the conductivity.", "Tunnelling isn't calculated again for the mean values without four-phonon scattering, with one isotope of each element and in grains, but is held at 0.43 W/(m K).", "By the fitted force constants, the lowest optical mode at Γ is 52 cm⁻¹, with 76% of its kinetic energy on F (23% on F5 and 18% on F6) and 20% on La; and the lowest mode of the waves that double the cell, at q = (1/2, 0, 0), is 29 cm⁻¹, moving the atoms mostly along b, with 38% of its kinetic energy on La, 32% on F and 30% on Sn. Under 40 cm⁻¹ the fit can be off by tens of cm⁻¹, and can hide a weak instability.", "A separate calculation of its harmonic spectrum, by frozen waves, found no imaginary mode at its own wavevectors."]}, "run_times": {"this_property": ["Drawing of randomly displaced supercells: 4 s on 4 vCPUs (AMD EPYC).", "r²SCAN single point, 74 runs: from 14 s (144 atoms, 2 k-points) to 86 s (180 atoms, 4 k-points) on 16 vCPUs, summing to 41 min.", "r²SCAN DFPT permittivity and Born charges with their ground state (36 atoms, 18 k-points, further k-points of its own for the field's response): 30 s on 16 vCPUs (AMD EPYC).", "phono3py and FourPhonon, phonon Boltzmann transport with three-phonon scattering and randomly sampled four-phonon processes, after a fit of force constants to given forces (36 atoms, 135 three-phonon q-points): 14 min on 16 vCPUs (AMD EPYC).", "Together these used 15 vCPU-hours."]}}